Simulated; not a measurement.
{"formula": "Na2H4TeO6", "space_group": "C2/c", "property": "orbital make-up of the electronic states", "method": {"name": "r²SCAN+rVV10, with Löwdin's projections of the states", "program": "our DFT code", "known_error": "In our tests on 61 crystals, our DFT code and VASP agreed within 0.05 eV on a centre and 1 point on a share nine times in ten, but another choice of orbitals often changes a share by 10 to 60% of itself, and typically moves a centre by 0.1 eV, or by 0.3 for an early metal's d and 0.7 for a metal's p."}, "notes": ["Our DFT code projects the states on free atoms' orbitals, made orthogonal by Löwdin's method, and our own script averages over energy, so counts and shares are approximate.", "A shell's centre is the mean energy of the middle 80% of its filled states, over all its element's atoms, and its marks are the means around their 10% and 90% points. Its count includes its share of the bonds, so a formally empty shell has one too.", "What a shell has below the lowest energy that is counted, as in the 2s bands of N, O and F, is left out, so its count can be short.", "Energies are from the valence-band top, and states are counted down to −12 eV, or −17 for Te 5s. A shell may have gaps between its marks, so its centre is a mean and needn't be a level. Weight in a distant band can pull a mark far out, and the centre too.", "The shares of the highest filled and the lowest empty state are means over any states that are degenerate with them. Those within 0.3 eV can differ, since a flatter band nearby can outweigh that state.", "These states are calculated without spin–orbit coupling, which would split Te 5p.", "The remaining notes are on the crystal's structure and ground state.", "The gap in r²SCAN+rVV10 is typically 20 to 30% too narrow, by our tests."], "caution": "Some of these results are doubtful; see the notes after them.", "values": {"filled_shells": {"H 1s": {"electrons_per_atom": 0.3, "centre_eV": -5.76, "lower_mark_eV": -8.2, "upper_mark_eV": -3.5}, "Te 5s": {"electrons_per_atom": 0.7, "centre_eV": -9.5, "lower_mark_eV": -10.0, "upper_mark_eV": -7.3}, "Te 5p": {"electrons_per_atom": 1.4, "centre_eV": -5.15, "lower_mark_eV": -6.8, "upper_mark_eV": -3.1}, "O 2p": {"electrons_per_atom": 5.1, "centre_eV": -2.33, "lower_mark_eV": -6.0, "upper_mark_eV": -0.4}}, "shares_within_0.3_eV_of_the_valence_band_top_percent": {"O 2p": 98, "the rest": 1}, "shares_within_0.3_eV_of_the_conduction_band_bottom_percent": {"O 2p": 32, "Te 5s": 20, "H 1s": 5, "the rest": 43}, "shares_of_the_highest_filled_state_percent": {"O 2p": 98, "the rest": 1}, "shares_of_the_lowest_empty_state_percent": {"O 2p": 29, "Te 5s": 19, "H 1s": 5, "the rest": 47}}, "structure": {"cell": {"a": 5.781, "b": 10.113, "c": 8.969, "beta": 94.61}, "sites": [["Na", "4e", 0, 0.1374, 0.25], ["Na", "4e", 0, 0.7987, 0.25], ["H", "8f", 0.0555, 0.3474, 0.0263], ["H", "8f", 0.2399, 0.0525, 0.5239], ["Te", "4e", 0, 0.4781, 0.25], ["O", "8f", 0.1202, 0.3321, 0.1308], ["O", "8f", 0.1263, 0.3954, 0.6275], ["O", "8f", 0.202, 0.0345, 0.6286]], "relaxed_in": "r²SCAN+rVV10", "starting_structure": "a calculated one from the Open Quantum Materials Database"}, "ground_state": {"method": "r²SCAN+rVV10", "program": "our DFT code", "energy_above_hull_meV_per_atom": 0, "magnetic_order": "none"}, "notes_on_the_results": {"notes": ["The rest of the states lies in shells that aren't named, such as most elements' outer s, or in no orbital, as between the atoms. At the conduction-band bottom it is so large that the named shells are a poor description. Most metals' empty p shells aren't projected on, so their neighbours' counts and shares take in part of that weight."]}, "run_times": {"this_property": ["Our DFT code, r²SCAN+rVV10 single point with density of states (26 atoms, 75 k-points, 847-point k-mesh for the density of states): 23 s on 16 vCPUs (AMD EPYC)."]}}